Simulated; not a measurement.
{"subject": "A step of wet etching: the In–As bond of In(OH)₂(H₂O)–AsH₂, attacked in water by HO₂⁻, as an oxidant, with 3 further water molecules", "context": "The cluster is a free molecule that stands for one site of InAs, with no lattice to hold it. A metal starts with at most four neighbours here, fewer than it has in many solids, and so may react far more easily than its film. Its levels include its uptake of water, which is taken to be fast, so they aren't like for like with a nonmetal's. It can take up only the case's own few waters, which it shares with any second metal, so it may still have too few. The etchant is met in the SC-1 clean. Clusters and etchants are crossed systematically, so this needn't be a workable etch, and one step's rate isn't a film's etch rate.", "cluster_smiles": "[OH][In:1]([OH])(<-[OH2])[AsH2:2]", "etchant_smiles": "[O-:3][OH:4]", "numbered_atoms": "1 is the centre, 2 leaves it, and 3 or an atom like it attacks, and parts from 4. Protons on N, O, S and halogens are free to move, so the names are of the starting forms.", "total_charge": -1, "method": {"search": "A learned potential (OrbMol-v2), with a correction for the solvent that we fitted to DFT, searched at random for the complexes, intermediates and saddles, with protons passing directly or by way of the other molecules. It kept only paths on which the named etchant breaks the named bond, though a water may bind the centre too, and which leave the cluster's other bonds whole. So an attack by another of the molecules, on another bond or on a capping group may be faster. Most of that search ran on a quicker network that we taught to copy the potential, which then refined the lowest. A second search tried more of the waters on each metal, and other ways of sharing them and their protons, at the minima and saddles of the likelier paths, and a third did so again at those that then seemed to decide the barrier. DFT converged those that seemed clearly lower, and ωB97M-V chose among them. B3LYP-D4 binds each of a metal's ligands about 10 kJ/mol more weakly than ωB97M-V. That, and its liking for H₃O⁺, were then allowed for in choosing those forms, the paths and the side wells. A further search sought only a 1,2-shift, in which the oxidant's O binds one end of the bond, and the other end moves on to it as the oxidant splits. All structures are closed shells, so no path by way of radicals, or of the solid's own electrons and holes, was searched.", "structures_and_vibrations": "B3LYP-D4 in PySCF, in a C-PCM continuum of water with SMD's radii (but at least 2 Å for metals), then converged the lowest candidates, followed each saddle downhill to both its ends by relaxations in short steps, and gave the vibrations, by differences of its forces. Its basis is def2-SVP on H to F, and def2-TZVP on heavier atoms without the main groups' f functions, with diffuse functions on N, chalcogens and halogens. Every structure, vibration and energy here is from DFT or beyond. ", "energies": "Final energies are single points by PySCF, in the def2-TZVPD basis with density fitting, in SMD's continuum of water at 25 °C, with SMD18's radii for Br and I and at least 2 Å for each metal. Elements past Kr have def2's scalar-relativistic core potentials, and there is no other relativity, no spin–orbit coupling and no counterpoise correction. The second continuum is C-PCM, with 1.2 times the van der Waals radii (1.32 Å for H, and at least 2.4 Å for metals) and no surface tensions. The values in a vacuum are on the same structures. There most ions with two or more negative charges don't bind their last electrons, which only the basis holds in. CCSD(T) is a composite estimate of its basis limit in a vacuum, with ωB97M-V's solvation energy added: Hartree–Fock in quadruple zeta, MP2's correlation extrapolated from triple and quadruple zeta (both by PySCF), and Psi4's DLPNO-CCSD(T) less its local MP2 in triple zeta, with its normal cut-offs, but for a tight one on pairs and looser ones on triples. The bases are jun-cc-pV(n+d)Z for H, B to F and Al to Cl, cc-pwCVnZ for the d block, and aug-cc-pwCVnZ less its highest diffuse shell for the heavier p block, with core potentials from Cu on. The d block's outer cores and the heavier p block's d shells are correlated, and other cores are frozen. On 14 small reactions of ours, the local approximation was 0.014 eV (0.6% of their mean size) from canonical CCSD(T) on average, and at most 0.04 eV (3%), and bound every complex a little too weakly.", "charges_and_bond_orders": "Charges, Wiberg's bond orders (both in intrinsic atomic orbitals) and frontier levels are ωB97M-V's in SMD. Atoms are numbered by their lines in that point's own structure, and angles are in degrees.", "free_energies": "A free energy adds to each method's energy the zero-point and thermal terms of a rigid rotor and harmonic oscillator, with Grimme's free-rotor entropy for soft modes, at 1 mol/L. Each state is the lowest arrangement that was found for it, with no symmetry number or entropy of conformers, so values are for one bond. Changes of conformer and of hydrogen bonds, the moves of protons away from an intermediate's centre or within the reactants' and products' complexes, and a metal's uptake of water are all taken to be fast.", "barriers_and_rates": "The barrier is the largest rise in free energy along the path, from the separate reactants, their complex, or any intermediate that is reached before that rise's top. B3LYP-D4, with estimated thermal terms, judges which minima off the path are so reached. But where such a minimum seemed deep enough to raise the barrier, and its way in lay within about 30 kJ/mol of that top, ωB97M-V at 25 °C settles it for all methods. Every method's barrier is along the path that is lowest by ωB97M-V, which needn't be its own lowest. Rates are Eyring's, with no tunnelling or recrossing. The continuum is that of pure water at 25 °C at every temperature, which is a rough stand-in for a hot or concentrated bath, and its own entropy is counted in the energy. Bringing molecules together costs a gas's entropy here, so a barrier from the separate reactants probably grows too fast with temperature, by roughly 15 kJ/mol in 100 K, and these rates give no reliable activation energy."}, "known_errors": "These calculations missed their check against measurements, in every method. On 31 measured rates of molecules in water, ωB97M-V's barriers are 13 kJ/mol (17%) off on average, which is over a hundredfold in rate. It orders 49 of 53 clearly different pairs of molecules' rates rightly, but its differences are about as far off as the measured ones are large. Against 19 etch rates of Si, Ge and their compounds, each taken as one site's barrier, it's 27 kJ/mol (30%) off, and orders only 16 of 21 clear pairs rightly, so it doesn't predict selectivities. Its 22 activation energies are 30 kJ/mol (51%) too low on average. No molecule tested an oxidation, fluoride's attack on Si, or any bond of Si or Ge but Si–O, and nothing tested HfO₂, ZrO₂, a low-k film or any III–V compound but AlN. For metals, ωB97M-V's barriers are 15 kJ/mol (29%) too low on average for eight exchanges on dissolved Al and Ga. Against nine etch rates of metals' oxides they are 44 (54%) too low, and order only 8 of 14 clear pairs rightly. In our oxidations by peroxides, ωB97M-V is on average 14 kJ/mol (about 12% of the barrier) above CCSD(T) at 100 highest saddles whose O–O is over 1.7 Å, by up to 49, but on average level with it at 292 shorter ones. So a barrier with a long O–O is probably too high, and its choice between two mechanisms with unlike O–O lengths is unreliable. The products' complex is the lowest oxidised form that was found, which may lie further steps beyond the last saddle. In our own tests, three new searches in place of the one, with an earlier and less thorough way of following them up, moved 102 barriers by 4 kJ/mol (6%) on average, 13 of them by over 10, and by at most 26. Converging and vibrating the structures again in a triple-zeta basis on every atom moved 21 smaller cases' barriers by 1.2 kJ/mol (1.4%) on average, and by at most 4. The forces leave out the grid's response. Adding it, on a finer grid, moved 34 structures' free energies by 0.3 kJ/mol on average (0.4% of a typical barrier), and by at most 3.", "separate_reactants": {"about": "The zero of every level is the cluster alone at 1 mol/L, and the etchant together with its waters at 1 mol/L, each in the continuum. Its metal has taken up no more water there, so the other levels include any that it then binds. The etchant's waters are arranged as in a further search, for forms with fewer hydrogen bonds, whose softer vibrations lower the free energy. ", "cluster": {"centre": "In2", "centre's_charge": 1.33, "centre's_neighbours": [{"atoms": "In2–As5", "group": "AsH₂, which leaves", "length_ang": 2.59, "bond_order": 0.94, "charge": -0.16}, {"atoms": "In2–O1", "group": "OH", "length_ang": 2.078, "bond_order": 0.55, "charge": -1.02, "hydrogen_bonds_accepted": 0, "angle_from_the_leaving_atom": 128}, {"atoms": "In2–O3", "group": "OH₂", "length_ang": 2.346, "bond_order": 0.23, "charge": -0.73, "hydrogen_bonds_accepted": 0, "angle_from_the_leaving_atom": 106}, {"atoms": "In2–O4", "group": "OH", "length_ang": 2.08, "bond_order": 0.55, "charge": -1.02, "hydrogen_bonds_accepted": 0, "angle_from_the_leaving_atom": 128}], "highest_filled_eV": -8.872, "lowest_empty_eV": 0.272}, "etchant_with_its_waters": {"molecules": "HO₂⁻ + 3 H₂O", "highest_filled_eV": -8.871, "imaginary_modes_counted_as_real_per_cm": ["54i"]}}, "mechanism": "oxidation in several steps", "lowest_path_found": [{"point": "the reactants' complex", "molecules": "AsInH₅O₃⁻ + H₂O₂ + 3 H₂O", "free_energy_at_25_C_kJ_per_mol": {"ωB97M-V": -23.3, "PBE0-D3(BJ)": -29.4, "r²SCAN-D4": -31.9, "LC-ωPBE-D3(BJ)": -22.6, "ωB97M-V in C-PCM": -46.5}, "energy_without_thermal_terms_by_ωB97M-V_kJ_per_mol": -107.6, "centre": "In2", "centre's_charge": 1.3, "centre's_neighbours": [{"atoms": "In2–As5", "group": "AsH₂, which leaves", "length_ang": 2.597, "bond_order": 0.93, "charge": -0.18}, {"atoms": "In2–O1", "group": "OH", "length_ang": 2.128, "bond_order": 0.47, "charge": -0.94, "hydrogen_bonds_accepted": 1, "angle_from_the_leaving_atom": 119}, {"atoms": "In2–O3", "group": "OH", "length_ang": 2.14, "bond_order": 0.43, "charge": -0.89, "hydrogen_bonds_accepted": 2, "angle_from_the_leaving_atom": 119}, {"atoms": "In2–O4", "group": "OH", "length_ang": 2.114, "bond_order": 0.47, "charge": -0.92, "hydrogen_bonds_accepted": 2, "angle_from_the_leaving_atom": 121}]}, {"point": "saddle 1", "what": "Between the two ends of its descents, As5–O6 forms and O6–O7 breaks.", "unstable_mode_per_cm": "535i", "that_mode_mostly_changes": ["O6–O7", "As5–O6"], "free_energy_at_25_C_kJ_per_mol": {"ωB97M-V": 91.9, "PBE0-D3(BJ)": 64.4, "r²SCAN-D4": 33.6, "LC-ωPBE-D3(BJ)": 108.0, "ωB97M-V in C-PCM": 73.1}, "energy_without_thermal_terms_by_ωB97M-V_kJ_per_mol": 23.1, "centre": "In2", "centre's_charge": 1.33, "centre's_neighbours": [{"atoms": "In2–As5", "group": "AsH₂(O), which leaves", "length_ang": 2.615, "bond_order": 0.8, "charge": -0.02}, {"atoms": "In2–O1", "group": "OH", "length_ang": 2.114, "bond_order": 0.47, "charge": -0.96, "hydrogen_bonds_accepted": 1, "angle_from_the_leaving_atom": 112}, {"atoms": "In2–O3", "group": "OH", "length_ang": 2.093, "bond_order": 0.55, "charge": -1.01, "hydrogen_bonds_accepted": 0, "angle_from_the_leaving_atom": 124}, {"atoms": "In2–O4", "group": "OH", "length_ang": 2.115, "bond_order": 0.47, "charge": -0.96, "hydrogen_bonds_accepted": 1, "angle_from_the_leaving_atom": 112}], "other_changing_bonds": [{"atoms": "As5–O6", "length_ang": 2.395, "bond_order": 0.3}, {"atoms": "O6–O7", "length_ang": 1.748, "bond_order": 0.71}]}, {"point": "intermediate 1", "what": "an intermediate with the bond whole, and no new group other than water on the metal, after the oxidant has split", "molecules": "AsInH₇O₅⁻ + 3 H₂O", "free_energy_at_25_C_kJ_per_mol": {"ωB97M-V": -270.3, "PBE0-D3(BJ)": -257.8, "r²SCAN-D4": -268.7, "LC-ωPBE-D3(BJ)": -274.4, "ωB97M-V in C-PCM": -277.9}, "energy_without_thermal_terms_by_ωB97M-V_kJ_per_mol": -346.3, "centre": "In2", "centre's_charge": 1.45, "centre's_neighbours": [{"atoms": "In2–As5", "group": "AsH₂(O), which leaves", "length_ang": 3.023, "bond_order": 0.33, "charge": 0.7}, {"atoms": "In2–O1", "group": "OH", "length_ang": 2.16, "bond_order": 0.41, "charge": -0.91, "hydrogen_bonds_accepted": 2, "angle_from_the_leaving_atom": 180}, {"atoms": "In2–O3", "group": "OH", "length_ang": 2.088, "bond_order": 0.55, "charge": -1.02, "hydrogen_bonds_accepted": 0, "angle_from_the_leaving_atom": 81}, {"atoms": "In2–O4", "group": "OH", "length_ang": 2.102, "bond_order": 0.49, "charge": -0.96, "hydrogen_bonds_accepted": 1, "angle_from_the_leaving_atom": 83}, {"atoms": "In2–O10", "group": "OH", "length_ang": 2.084, "bond_order": 0.55, "charge": -1.03, "hydrogen_bonds_accepted": 0, "angle_from_the_leaving_atom": 82}]}, {"point": "saddle 2", "what": "Between the two ends of its descents, In2–As5 breaks.", "unstable_mode_per_cm": "40i", "that_mode_mostly_changes": ["In2–As5"], "free_energy_at_25_C_kJ_per_mol": {"ωB97M-V": -255.8, "PBE0-D3(BJ)": -246.2, "r²SCAN-D4": -257.9, "LC-ωPBE-D3(BJ)": -260.2, "ωB97M-V in C-PCM": -258.6}, "energy_without_thermal_terms_by_ωB97M-V_kJ_per_mol": -341.8, "centre": "In2", "centre's_charge": 1.47, "centre's_neighbours": [{"atoms": "In2–As5", "group": "AsH₂(O), which leaves", "length_ang": 3.03, "bond_order": 0.32, "charge": 0.68}, {"atoms": "In2–O1", "group": "OH", "length_ang": 2.117, "bond_order": 0.47, "charge": -0.95, "hydrogen_bonds_accepted": 1, "angle_from_the_leaving_atom": 82}, {"atoms": "In2–O3", "group": "OH", "length_ang": 2.106, "bond_order": 0.54, "charge": -1.02, "hydrogen_bonds_accepted": 0, "angle_from_the_leaving_atom": 145}, {"atoms": "In2–O4", "group": "OH", "length_ang": 2.104, "bond_order": 0.49, "charge": -0.97, "hydrogen_bonds_accepted": 1, "angle_from_the_leaving_atom": 101}, {"atoms": "In2–O10", "group": "OH", "length_ang": 2.115, "bond_order": 0.48, "charge": -0.96, "hydrogen_bonds_accepted": 1, "angle_from_the_leaving_atom": 79}]}, {"point": "the products' complex", "molecules": "AsInH₅O₄⁻ + 4 H₂O", "free_energy_at_25_C_kJ_per_mol": {"ωB97M-V": -291.7, "PBE0-D3(BJ)": -280.2, "r²SCAN-D4": -288.4, "LC-ωPBE-D3(BJ)": -294.5, "ωB97M-V in C-PCM": -301.9}, "energy_without_thermal_terms_by_ωB97M-V_kJ_per_mol": -371.4, "centre": "In2", "centre's_charge": 1.56, "centre's_neighbours": [{"atoms": "In2–As5", "group": "AsH₂(O), which leaves", "length_ang": 3.427, "bond_order": 0.06, "charge": 0.58}, {"atoms": "In2–O1", "group": "OH", "length_ang": 2.083, "bond_order": 0.53, "charge": -0.96, "hydrogen_bonds_accepted": 1}, {"atoms": "In2–O3", "group": "OH", "length_ang": 2.07, "bond_order": 0.59, "charge": -1.0, "hydrogen_bonds_accepted": 0}, {"atoms": "In2–O4", "group": "OH", "length_ang": 2.079, "bond_order": 0.54, "charge": -0.94, "hydrogen_bonds_accepted": 1}, {"atoms": "In2–O6", "group": "O(As)", "length_ang": 2.09, "bond_order": 0.47, "charge": -0.94, "hydrogen_bonds_accepted": 2}]}], "barrier": {"at_25_C_kJ_per_mol": {"ωB97M-V": 115.3, "PBE0-D3(BJ)": 93.8, "r²SCAN-D4": 65.5, "LC-ωPBE-D3(BJ)": 130.6, "ωB97M-V in C-PCM": 119.6}, "range_over_the_methods_kJ_per_mol": 65.1, "that_range_as_percent_of_ωB97M-V's_barrier": 56, "by_ωB97M-V_it_runs": "from the reactants' complex to saddle 1", "its_parts_by_ωB97M-V_kJ_per_mol": {"energy_in_a_vacuum": 112.2, "the_continuum": 18.6, "zero_point_energy": -11.6, "thermal_enthalpy": 3.3, "minus_T_times_entropy": -7.2}, "the_same_rise_by_the_structures'_B3LYP-D4_kJ_per_mol": 85.5}, "rates": [{"celsius": 25, "barrier_by_ωB97M-V_kJ_per_mol": 115.3, "log10_of_the_rate_per_second_with_1_mol_per_L_of_etchant": {"ωB97M-V": -7.4, "PBE0-D3(BJ)": -3.6, "r²SCAN-D4": 1.3, "LC-ωPBE-D3(BJ)": -10.1, "ωB97M-V in C-PCM": -8.2}}, {"celsius": 80, "barrier_by_ωB97M-V_kJ_per_mol": 114.0, "log10_of_the_rate_per_second_with_1_mol_per_L_of_etchant": {"ωB97M-V": -4.0, "PBE0-D3(BJ)": -0.8, "r²SCAN-D4": 3.4, "LC-ωPBE-D3(BJ)": -6.2, "ωB97M-V in C-PCM": -4.6}}], "another_path": {"mechanism": "oxidation in several steps", "points": ["the reactants' complex", {"point": "saddle 3", "what": "Between the two ends of its descents, As5–O6 forms, O6–O7 breaks, H14 moves from O6 to O8 and H19 moves from O8 to O7.", "unstable_mode_per_cm": "531i", "that_mode_mostly_changes": ["O6–O7", "As5–O6"], "free_energy_at_25_C_kJ_per_mol": {"ωB97M-V": 94.5, "PBE0-D3(BJ)": 68.3, "r²SCAN-D4": 37.9, "LC-ωPBE-D3(BJ)": 111.2, "ωB97M-V in C-PCM": 77.5}, "energy_without_thermal_terms_by_ωB97M-V_kJ_per_mol": 26.3, "centre": "In2", "centre's_charge": 1.33, "centre's_neighbours": [{"atoms": "In2–As5", "group": "AsH₂(O), which leaves", "length_ang": 2.614, "bond_order": 0.81, "charge": -0.02}, {"atoms": "In2–O1", "group": "OH", "length_ang": 2.095, "bond_order": 0.54, "charge": -1.02, "hydrogen_bonds_accepted": 0, "angle_from_the_leaving_atom": 124}, {"atoms": "In2–O3", "group": "OH", "length_ang": 2.116, "bond_order": 0.47, "charge": -0.96, "hydrogen_bonds_accepted": 1, "angle_from_the_leaving_atom": 114}, {"atoms": "In2–O4", "group": "OH", "length_ang": 2.112, "bond_order": 0.48, "charge": -0.98, "hydrogen_bonds_accepted": 1, "angle_from_the_leaving_atom": 108}], "other_changing_bonds": [{"atoms": "As5–O6", "length_ang": 2.396, "bond_order": 0.29}, {"atoms": "O6–O7", "length_ang": 1.747, "bond_order": 0.72}]}, {"point": "intermediate 2", "what": "an intermediate with the bond whole, and no new group other than water on the metal, after the oxidant has split", "molecules": "AsInH₅O₄⁻ + 4 H₂O", "free_energy_at_25_C_kJ_per_mol": {"ωB97M-V": -253.4, "PBE0-D3(BJ)": -258.4, "r²SCAN-D4": -259.9, "LC-ωPBE-D3(BJ)": -269.6, "ωB97M-V in C-PCM": -241.9}, "energy_without_thermal_terms_by_ωB97M-V_kJ_per_mol": -339.6, "centre": "In2", "centre's_charge": 1.4, "centre's_neighbours": [{"atoms": "In2–As5", "group": "AsH₂(O), which leaves", "length_ang": 2.638, "bond_order": 0.66, "charge": 0.81}, {"atoms": "In2–O1", "group": "OH", "length_ang": 2.073, "bond_order": 0.59, "charge": -1.0, "hydrogen_bonds_accepted": 0, "angle_from_the_leaving_atom": 119}, {"atoms": "In2–O3", "group": "OH", "length_ang": 2.093, "bond_order": 0.51, "charge": -0.95, "hydrogen_bonds_accepted": 1, "angle_from_the_leaving_atom": 113}, {"atoms": "In2–O4", "group": "OH", "length_ang": 2.101, "bond_order": 0.48, "charge": -0.92, "hydrogen_bonds_accepted": 2, "angle_from_the_leaving_atom": 104}], "imaginary_modes_counted_as_real_per_cm": ["19i"]}, {"point": "saddle 4", "what": "Between the two ends of its descents, H20 moves from O9 to O6.", "unstable_mode_per_cm": "890i", "that_mode_mostly_changes": ["O6–H20", "O9–H20"], "free_energy_at_25_C_kJ_per_mol": {"ωB97M-V": -247.9, "PBE0-D3(BJ)": -240.5, "r²SCAN-D4": -260.7, "LC-ωPBE-D3(BJ)": -256.9, "ωB97M-V in C-PCM": -249.2}, "energy_without_thermal_terms_by_ωB97M-V_kJ_per_mol": -322.2, "centre": "In2", "centre's_charge": 1.39, "centre's_neighbours": [{"atoms": "In2–As5", "group": "AsH₂(O), which leaves", "length_ang": 2.808, "bond_order": 0.48, "charge": 0.73}, {"atoms": "In2–O1", "group": "OH", "length_ang": 2.125, "bond_order": 0.5, "charge": -1.03, "hydrogen_bonds_accepted": 0, "angle_from_the_leaving_atom": 93}, {"atoms": "In2–O3", "group": "OH₂", "length_ang": 2.351, "bond_order": 0.24, "charge": -0.78, "hydrogen_bonds_accepted": 0, "angle_from_the_leaving_atom": 85}, {"atoms": "In2–O4", "group": "OH", "length_ang": 2.157, "bond_order": 0.43, "charge": -0.97, "hydrogen_bonds_accepted": 1, "angle_from_the_leaving_atom": 86}, {"atoms": "In2–O8", "group": "OH", "length_ang": 2.112, "bond_order": 0.51, "charge": -1.04, "hydrogen_bonds_accepted": 0, "angle_from_the_leaving_atom": 169}, {"atoms": "In2–O10", "group": "OH₂", "length_ang": 2.38, "bond_order": 0.22, "charge": -0.76, "hydrogen_bonds_accepted": 0, "angle_from_the_leaving_atom": 85}], "other_changing_bonds": [{"atoms": "O6–H20", "length_ang": 1.224, "bond_order": 0.42}, {"atoms": "O9–H20", "length_ang": 1.199, "bond_order": 0.44}]}, "intermediate 1", "saddle 2", "the products' complex"], "barrier_at_25_C_kJ_per_mol": {"ωB97M-V": 117.9, "PBE0-D3(BJ)": 97.7, "r²SCAN-D4": 69.8, "LC-ωPBE-D3(BJ)": 133.8, "ωB97M-V in C-PCM": 124.0}}, "a_third_path": {"mechanism": "oxidation in several steps", "points": ["the reactants' complex", {"point": "saddle 5", "what": "Between the two ends of its descents, In2–O6 forms.", "unstable_mode_per_cm": "76i", "that_mode_mostly_changes": ["In2–O6"], "free_energy_at_25_C_kJ_per_mol": {"ωB97M-V": 19.3, "PBE0-D3(BJ)": 15.0, "r²SCAN-D4": 7.6, "LC-ωPBE-D3(BJ)": 20.9, "ωB97M-V in C-PCM": 8.9}, "energy_without_thermal_terms_by_ωB97M-V_kJ_per_mol": -62.6, "centre": "In2", "centre's_charge": 1.28, "centre's_neighbours": [{"atoms": "In2–As5", "group": "AsH₂, which leaves", "length_ang": 2.586, "bond_order": 0.94, "charge": -0.17}, {"atoms": "In2–O1", "group": "OH", "length_ang": 2.094, "bond_order": 0.51, "charge": -0.95, "hydrogen_bonds_accepted": 1, "angle_from_the_leaving_atom": 131}, {"atoms": "In2–O3", "group": "OH", "length_ang": 2.126, "bond_order": 0.48, "charge": -0.96, "hydrogen_bonds_accepted": 1, "angle_from_the_leaving_atom": 115}, {"atoms": "In2–O4", "group": "OH₂", "length_ang": 2.247, "bond_order": 0.3, "charge": -0.77, "hydrogen_bonds_accepted": 0, "angle_from_the_leaving_atom": 117}, {"atoms": "In2–O6", "group": "O(O)", "length_ang": 3.234, "bond_order": 0.07, "charge": -0.6, "hydrogen_bonds_accepted": 2, "angle_from_the_leaving_atom": 81}]}, {"point": "intermediate 3", "what": "an intermediate with the bond whole, and a new group other than water on the metal", "molecules": "AsInH₅O₄⁻ + 4 H₂O", "free_energy_at_25_C_kJ_per_mol": {"ωB97M-V": -20.2, "PBE0-D3(BJ)": -24.9, "r²SCAN-D4": -29.7, "LC-ωPBE-D3(BJ)": -16.6, "ωB97M-V in C-PCM": -43.8}, "energy_without_thermal_terms_by_ωB97M-V_kJ_per_mol": -101.7, "centre": "In2", "centre's_charge": 1.28, "centre's_neighbours": [{"atoms": "In2–As5", "group": "AsH₂, which leaves", "length_ang": 2.598, "bond_order": 0.93, "charge": -0.18}, {"atoms": "In2–O1", "group": "OH", "length_ang": 2.13, "bond_order": 0.45, "charge": -0.91, "hydrogen_bonds_accepted": 2, "angle_from_the_leaving_atom": 117}, {"atoms": "In2–O3", "group": "OH", "length_ang": 2.098, "bond_order": 0.53, "charge": -1.02, "hydrogen_bonds_accepted": 0, "angle_from_the_leaving_atom": 128}, {"atoms": "In2–O6", "group": "O(O)", "length_ang": 2.161, "bond_order": 0.41, "charge": -0.59, "hydrogen_bonds_accepted": 1, "angle_from_the_leaving_atom": 115}]}, {"point": "saddle 6", "what": "Between the two ends of its descents, As5–O6 forms, In2–As5 breaks, O6–O7 breaks and H13 moves from O4 to O7.", "unstable_mode_per_cm": "559i", "that_mode_mostly_changes": ["O6–O7", "As5–O6"], "free_energy_at_25_C_kJ_per_mol": {"ωB97M-V": 98.1, "PBE0-D3(BJ)": 83.1, "r²SCAN-D4": 37.9, "LC-ωPBE-D3(BJ)": 129.7, "ωB97M-V in C-PCM": 77.2}, "energy_without_thermal_terms_by_ωB97M-V_kJ_per_mol": 15.5, "centre": "In2", "centre's_charge": 1.4, "centre's_neighbours": [{"atoms": "In2–As5", "group": "AsH₂, which leaves", "length_ang": 2.803, "bond_order": 0.53, "charge": -0.14}, {"atoms": "In2–O1", "group": "OH", "length_ang": 2.099, "bond_order": 0.52, "charge": -0.96, "hydrogen_bonds_accepted": 1, "angle_from_the_leaving_atom": 108}, {"atoms": "In2–O3", "group": "OH", "length_ang": 2.088, "bond_order": 0.53, "charge": -0.96, "hydrogen_bonds_accepted": 1, "angle_from_the_leaving_atom": 119}, {"atoms": "In2–O4", "group": "OH₂", "length_ang": 2.326, "bond_order": 0.25, "charge": -0.77, "hydrogen_bonds_accepted": 0, "angle_from_the_leaving_atom": 136}, {"atoms": "In2–O6", "group": "O(O)", "length_ang": 2.128, "bond_order": 0.42, "charge": -0.6, "hydrogen_bonds_accepted": 1, "angle_from_the_leaving_atom": 60}], "other_changing_bonds": [{"atoms": "As5–O6", "length_ang": 2.542, "bond_order": 0.33}, {"atoms": "O6–O7", "length_ang": 1.816, "bond_order": 0.62}]}, "the products' complex"], "barrier_at_25_C_kJ_per_mol": {"ωB97M-V": 121.5, "PBE0-D3(BJ)": 112.5, "r²SCAN-D4": 69.8, "LC-ωPBE-D3(BJ)": 152.3, "ωB97M-V in C-PCM": 123.8}}, "net_reaction": {"about": "That bond's reaction with the neutral reagent, between separate molecules in the continuum with no explicit water, each at 1 mol/L but for water, which is pure. The form of [OH][In]([OH])(<-[OH2])[O][AsH2] that is used has OH(As)(In) and OH(In) in place of the named form's O(As)(In) and OH₂(In), since none was found that is clearly lower by ωB97M-V. The path's own products may differ from these, as by taking up water. Against eight measured equilibria, ωB97M-V's net reactions are 28 kJ/mol (109%) too favourable for the four in which HF replaces a borate's OH, and 6 (47%) off on average for the rest.", "smiles": "OO + [OH][In]([OH])(<-[OH2])[AsH2] >> O + [OH][In]([OH])(<-[OH2])[O][AsH2]", "free_energy_at_25_C_kJ_per_mol": {"ωB97M-V": -264.9, "PBE0-D3(BJ)": -246.2, "r²SCAN-D4": -252.5, "LC-ωPBE-D3(BJ)": -268.7, "CCSD(T)": -273.3, "ωB97M-V in C-PCM": -247.3}, "energy_without_thermal_terms_by_ωB97M-V_kJ_per_mol": -275.0}, "starts_in_the_search": 13801, "series": ["In(OH)₂(H₂O) bound to an element of group V, in which what changes is the group that leaves", "M(OH)₂(H₂O)–AsH₂, in which what changes is the element M", "In(OH)₂(H₂O)–AsH₂ with each etchant"], "structures_ang": {"the separate cluster": ["O -0.539 2.284 -0.703", "In -0.107 0.570 0.389", "O -0.529 -0.839 -1.438", "O -1.982 0.349 1.265", "As 2.180 -0.184 1.342", "H 0.273 2.638 -1.095", "H -0.407 -1.780 -1.226", "H -1.444 -0.767 -1.762", "H -1.946 -0.334 1.951", "H 2.767 -0.292 -0.064", "H 1.734 -1.646 1.341"], "the reactants' complex": ["O -0.665 -1.958 -1.692", "In 0.857 -1.058 -0.507", "O -0.338 -0.422 1.151", "O 0.892 0.824 -1.469", "As 3.055 -2.360 -0.046", "O -2.811 -0.793 -0.887", "O -2.802 -1.081 0.533", "O 1.828 2.729 0.220", "O -1.669 1.744 -1.367", "O -0.266 2.111 2.003", "H -0.661 -2.920 -1.579", "H -0.095 -0.953 1.926", "H 1.291 0.758 -2.349", "H -2.008 -1.327 -1.239", "H 2.338 -3.335 0.888", "H 3.417 -1.422 1.104", "H -1.871 -0.795 0.816", "H 1.147 2.620 0.919", "H 1.557 2.051 -0.452", "H -0.725 1.449 -1.444", "H -2.149 0.912 -1.171", "H -0.301 1.157 1.702", "H -0.023 2.070 2.939"], "saddle 1": ["O 1.549 -1.475 -1.633", "In -0.555 -1.344 -1.460", "O -1.295 -2.371 -3.127", "O -0.750 -2.728 0.128", "As -1.320 1.057 -0.759", "O -0.933 2.584 1.045", "O -0.638 3.699 2.359", "O 1.171 1.010 1.762", "O 2.536 0.761 -0.635", "O 0.104 -1.477 2.299", "H 1.797 -1.603 -2.561", "H -1.826 -1.765 -3.664", "H -1.682 -2.962 0.252", "H -0.168 1.994 1.309", "H -2.828 0.922 -0.886", "H -1.128 1.805 -2.068", "H -1.453 3.503 2.850", "H 0.805 0.110 1.939", "H 1.676 0.915 0.918", "H 2.175 -0.079 -1.057", "H 2.227 1.480 -1.205", "H -0.220 -1.974 1.485", "H 0.758 -2.062 2.709"], "intermediate 1": ["O -1.111 -1.884 -0.616", "In -0.501 0.178 -0.408", "O 0.061 0.565 -2.382", "O 1.044 -0.170 0.975", "As 0.357 3.060 -0.099", "O 2.141 3.346 -0.331", "O 3.245 0.876 0.011", "O -3.619 -1.830 0.296", "O 0.687 -3.125 0.909", "O -2.280 0.924 0.381", "H -1.063 -2.158 -1.544", "H -0.037 -0.252 -2.894", "H 1.093 -1.136 1.106", "H 2.594 2.469 -0.216", "H -0.116 4.140 -1.056", "H 0.154 3.886 1.164", "H 2.431 0.424 0.405", "H -3.598 -2.237 1.174", "H -2.684 -1.919 -0.051", "H -0.026 -2.734 0.323", "H 0.217 -3.474 1.680", "H -2.891 0.168 0.451", "H 3.903 0.881 0.721"], "saddle 2": ["O -0.172 -2.170 -0.981", "In 0.640 -0.264 -1.419", "O 1.373 -0.901 -3.288", "O 2.092 -0.139 0.099", "As -1.824 0.645 0.092", "O -1.260 1.383 1.669", "O 0.559 3.257 0.431", "O 0.688 -0.343 2.372", "O -0.773 -2.558 1.559", "O 0.617 1.805 -1.856", "H -0.931 -2.342 -1.559", "H 1.666 -0.123 -3.785", "H 2.666 -0.919 0.063", "H -0.534 0.785 2.007", "H -3.002 -0.172 0.609", "H -2.635 1.848 -0.349", "H -0.060 2.734 0.979", "H 0.189 -1.177 2.199", "H 1.263 -0.252 1.558", "H -0.564 -2.443 0.580", "H -0.406 -3.422 1.798", "H -0.186 2.021 -2.355", "H 0.593 2.744 -0.422"], "the products' complex": ["O 0.890 -0.742 2.461", "In -0.573 0.228 1.339", "O -1.717 1.578 2.412", "O -1.760 -1.281 0.542", "As 1.321 2.768 0.032", "O 0.336 1.262 -0.234", "O -1.504 1.284 -2.245", "O 1.369 -0.750 -1.712", "O 2.246 -2.169 0.558", "O -1.310 -1.553 -2.049", "H 1.459 -0.083 2.889", "H -1.336 2.460 2.277", "H -1.594 -2.107 1.023", "H 0.517 -1.169 -1.960", "H 2.164 2.271 1.218", "H 0.355 3.497 0.982", "H -1.573 0.315 -2.357", "H -0.835 1.368 -1.518", "H 1.075 0.047 -1.196", "H 1.793 -1.660 1.278", "H 1.964 -1.712 -0.267", "H -1.770 -2.327 -2.406", "H -1.517 -1.528 -1.066"], "saddle 3": ["O -0.600 -1.976 -3.688", "In -0.371 -1.224 -1.746", "O 1.688 -1.593 -1.427", "O -1.214 -2.637 -0.422", "As -1.170 1.153 -1.012", "O -0.868 2.707 0.787", "O -0.647 3.825 2.111", "O 0.472 0.677 2.056", "O 2.544 0.003 0.474", "O -1.424 -1.442 1.997", "H -1.371 -1.563 -4.106", "H 2.183 -1.436 -2.245", "H -0.678 -3.444 -0.419", "H -0.374 1.981 1.256", "H -2.669 1.001 -1.213", "H -0.930 1.942 -2.287", "H -0.062 4.439 1.636", "H 1.261 0.419 1.503", "H 0.824 0.884 2.934", "H 3.234 -0.480 0.952", "H 2.242 -0.621 -0.262", "H -0.756 -0.725 2.005", "H -1.315 -1.892 1.116"], "intermediate 2": ["O -2.081 -1.772 -2.488", "In -0.650 -0.937 -1.243", "O 1.176 -1.771 -1.837", "O -0.868 -1.622 0.731", "As -0.540 1.689 -1.020", "O -1.154 2.323 0.457", "O 0.724 1.957 2.391", "O -2.543 0.345 1.709", "O 2.934 -0.367 -0.413", "O 1.408 -0.723 1.913", "H -2.883 -1.227 -2.470", "H 1.285 -1.692 -2.797", "H -1.068 -2.571 0.754", "H 0.040 2.118 1.690", "H -1.237 2.413 -2.150", "H 0.879 2.193 -1.174", "H 0.971 1.012 2.266", "H -2.076 1.101 1.264", "H -2.013 -0.438 1.431", "H 2.314 -0.879 -1.011", "H 2.810 0.560 -0.666", "H 0.576 -1.108 1.531", "H 1.995 -0.604 1.131"], "saddle 4": ["O 2.857 -1.100 0.435", "In 0.735 -0.979 0.421", "O -1.541 -0.469 0.718", "O 0.176 -2.217 -1.254", "As 0.714 1.161 -1.397", "O -0.222 2.584 -0.933", "O -2.179 -1.222 -1.844", "O 0.424 -2.396 1.955", "O -1.190 2.097 1.231", "O 0.853 0.727 2.076", "H 3.206 -0.520 -0.258", "H -1.605 0.509 0.913", "H 1.676 1.228 1.958", "H 0.104 -3.137 -0.958", "H 0.216 0.881 -2.806", "H 2.059 1.761 -1.779", "H -1.943 -0.608 -0.174", "H 1.286 -2.730 2.244", "H -1.273 -1.653 -1.709", "H -0.736 2.391 0.161", "H -1.696 2.827 1.612", "H -2.026 -0.511 -2.485", "H 0.105 1.374 1.875"], "saddle 5": ["O 0.131 -1.015 -2.093", "In 0.326 0.601 -0.776", "O -0.549 2.200 -1.869", "O -1.655 0.161 0.188", "As 2.274 1.283 0.783", "O 0.738 -2.203 0.782", "O -0.070 -2.925 -0.207", "O 3.133 -2.134 -0.258", "O -1.013 -1.212 2.323", "O -2.491 2.751 -0.120", "H 0.985 -1.186 -2.520", "H -0.933 1.855 -2.691", "H -2.123 1.024 0.301", "H -1.519 -0.270 1.087", "H 1.721 2.700 0.931", "H 1.516 0.781 2.009", "H -0.052 -2.290 -0.976", "H 2.205 -2.145 0.150", "H 3.348 -1.192 -0.335", "H -0.263 -1.636 1.735", "H -0.548 -0.668 2.976", "H -3.344 2.870 -0.563", "H -1.817 2.650 -0.857"], "intermediate 3": ["O -0.385 1.243 1.136", "In 1.208 1.242 -0.278", "O 0.082 1.329 -2.046", "O -2.252 -2.115 0.399", "As 3.321 2.626 0.327", "O 1.522 -0.893 -0.405", "O 1.985 -1.454 0.858", "O -2.692 0.609 -0.027", "O -0.216 -2.598 -1.402", "O -0.334 -1.194 2.244", "H -0.368 2.038 1.690", "H 0.601 1.762 -2.740", "H -2.493 -1.178 0.206", "H -1.576 -2.332 -0.288", "H 3.708 2.786 -1.143", "H 2.530 3.934 0.330", "H 1.157 -1.447 1.411", "H -2.585 0.826 -0.965", "H -1.838 0.911 0.401", "H 0.451 -1.933 -1.047", "H -0.430 -2.286 -2.294", "H -0.373 -0.245 1.941", "H -1.024 -1.629 1.692"], "saddle 6": ["O 1.517 -0.336 -2.102", "In 1.024 -0.536 -0.072", "O 2.641 -0.175 1.200", "O 0.557 1.742 -0.123", "As -0.451 -2.903 0.213", "O -0.796 -0.521 1.031", "O -1.194 1.106 1.733", "O -2.489 -0.090 -1.082", "O -0.600 1.307 -2.649", "O 1.187 0.950 3.275", "H 1.490 -1.213 -2.515", "H 3.051 -1.013 1.460", "H -0.194 1.716 0.541", "H 0.127 1.873 -1.000", "H -0.501 -2.840 -1.317", "H 0.997 -3.424 0.198", "H -2.157 1.085 1.614", "H -3.184 0.502 -0.759", "H -1.917 -0.272 -0.289", "H 0.158 0.667 -2.617", "H -1.324 0.834 -2.178", "H 0.303 1.003 2.858", "H 1.755 0.538 2.578"]}, "run_times": ["search by a learned potential (OrbMol-v2) plus a model of solvation, 9 runs (11 to 23 atoms): 40 to 1,343 s each on 16 vCPUs (AMD EPYC, Intel Xeon).", "convergence of saddles, with the descents to their ends, by B3LYP-D4 in C-PCM water, in PySCF, 8 runs (23 atoms): 206 to 1,056 s each on 8 vCPUs (AMD EPYC, Intel Xeon).", "relaxation of the lowest candidates by B3LYP-D4 in C-PCM water, in PySCF, 9 runs (23 atoms): 69 to 471 s each on 8 vCPUs (AMD EPYC, Intel Xeon).", "search by a learned potential (OrbMol-v2) plus a model of solvation, 2 runs (23 atoms): 330 to 376 s each on 32 vCPUs (AMD EPYC).", "vibrations by B3LYP-D4 in C-PCM water, in PySCF, 14 runs (12 to 23 atoms): 110 to 1,336 s each on 16 vCPUs (AMD EPYC, Intel Xeon).", "def2-TZVPD single points in PySCF, in four functionals in SMD water, and in ωB97M-V also in C-PCM and a vacuum, 24 runs (3 to 23 atoms): 18 to 1,127 s each on 4 vCPUs (AMD EPYC, Intel Xeon).", "relaxation of the lowest candidates by B3LYP-D4 in C-PCM water, in PySCF, 7 runs (3 to 12 atoms): 17 to 313 s each on 4 vCPUs (AMD EPYC, Intel Xeon).", "vibrations by B3LYP-D4 in C-PCM water, in PySCF, 5 runs (3 to 12 atoms): 7 to 252 s each on 4 vCPUs (AMD EPYC).", "search by a learned potential (OrbMol-v2) plus a model of solvation, with no result as it stopped with an error: 42 s on 16 vCPUs (Intel Xeon).", "search by a learned potential (OrbMol-v2) plus a model of solvation, 2 runs (3 to 4 atoms): 10 to 60 s each on 4 vCPUs (AMD EPYC)."]}